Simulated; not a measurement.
{"formula": "Ba2CaSe3", "space_group": "Fddd", "property": "effective masses", "method": {"name": "r²SCAN+rVV10 without spin–orbit coupling or phonons, as the bare bands' conductivity masses, averaged over each edge's carriers at 300 K", "program": "The DFT code and BoltzTraP2 26.3.1", "known_error": "In our tests against HSE06 with spin–orbit coupling, r²SCAN's mean masses were 8% off for the electrons of 12 semiconductors and 13% off for the holes of nine, which were mostly too light."}, "notes": ["A carrier's mass is the harmonic mean over directions.", "The distance to the next band is the least at one k-point, among the states within 0.1 eV of the edge.", "Coordinates of k are in the reciprocal axes of the conventional cell.", "The remaining notes are on the crystal's structure and ground state.", "The gap in r²SCAN+rVV10 is typically 20 to 30% too narrow, by our tests."], "values": {"electron_mass_mₑ": 0.43, "electron_masses_by_direction_mₑ": {"along b": 0.4, "along a": 0.44, "along c": 0.46}, "electron_density_of_states_mass_mₑ": 0.99, "effective_density_of_conduction_states_at_300_K_per_cm3": 2.5e+19, "conduction_bottom_at": "zone-boundary point k = (0, 1, 0)", "distance_to_the_next_conduction_band_eV": 0.0, "hole_mass_mₑ": 0.82, "hole_masses_by_direction_mₑ": {"along b": 0.74, "along c": 0.86, "along a": 0.88}, "hole_density_of_states_mass_mₑ": 1.4, "effective_density_of_valence_states_at_300_K_per_cm3": 4.3e+19, "valence_top_at": "Γ", "distance_to_the_next_valence_band_eV": 0.0}, "structure": {"origin_choice": 2, "cell": {"a": 9.023, "b": 12.786, "c": 27.056}, "sites": [["Ba", "16g", 0.125, 0.125, 0.0428], ["Ba", "16g", 0.125, 0.125, 0.3737], ["Ca", "16g", 0.125, 0.125, 0.5413], ["Se", "16e", 0.3957, 0.125, 0.125], ["Se", "32h", 0.115, 0.3658, 0.7123]], "relaxed_in": "r²SCAN+rVV10", "starting_structure": "a calculated one from the Alexandria database"}, "ground_state": {"method": "r²SCAN+rVV10", "program": "dft", "energy_above_hull_meV_per_atom": 45, "magnetic_order": "none"}, "notes_on_the_results": {"notes": ["The conduction band comes within 0.02 eV of its bottom at Γ too.", "Two bands meet at the conduction bottom, to within 5 meV."]}, "run_times": {"this_property": ["r²SCAN+rVV10 single point with band energies, 6 runs (24 atoms, 15 k-points): from 20 s (bands at 26 k-points) to 4.0 min (bands at 247 k-points) on 16 vCPUs, summing to 16 min.", "BoltzTraP2, band interpolation and Boltzmann transport (24 atoms, 11 bands, 642 irreducible k-points): 10 s on 4 vCPUs (AMD EPYC).", "Together these used 4.2 vCPU-hours."]}}